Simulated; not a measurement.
{"formula": "Y2O3", "space_group": "Ia-3", "property": "a dopant's or impurity's charge states, levels and formation energy", "of": {"defect": "B on O's site"}, "series": ["Guests on O's site in Y2O3 (Ia-3)", "B on O's site in different crystals"], "results": {"r²SCAN": {"method": {"name": "r²SCAN supercell at one k-point, searched from several starting structures in PBEsol, corrected for its size, and set against HSE06's band edges, with the energies of the states that are stable or nearly so from a larger supercell of 160 atoms", "program": "VASP 6.6.1 for the supercells and the alignment of the band edges, and our DFT code for the host's permittivities, gap in HSE06 and competing phases, with our own scripts for the search, the relaxations and the size correction", "known_error": "As it's run here, against 16 measured levels of s and p elements on a site (12 in Si or Ge), this method was 0.09 eV off on average, or 7% of the gap (34% at worst), where guessing mid-gap is 31% off. That passed our mark. It gave no value for 2 more. The tests of the method as it's run here weren't blind: the calculation, and our rules for which values count, were refined after results on those cases had been seen, though nothing was fitted to them. Formation energies were checked only for 8 interstitial 3d metals in Si, and were 0.43 eV (16%) from measured ones on average, and mostly too low.", "formation_energies": "They are VASP's, all lowered by 0.19 eV, which is our DFT code's difference from it on single points at a charge of +3, each with its own elements. That is because VASP's PAW files here are lighter."}, "values": {"host_band_gap_in_HSE06_eV": 5.65, "stable_charges": [5, 4, 3, 2, 0, -1, -2, -3], "further_charges_may_be_stable": true, "transition_levels": [{"charges": "+5/+4", "above_valence_band_eV": 2.46, "below_conduction_band_eV": 3.19}, {"charges": "+4/+3", "above_valence_band_eV": 2.61, "below_conduction_band_eV": 3.04}, {"charges": "+3/+2", "above_valence_band_eV": 3.49, "below_conduction_band_eV": 2.17}, {"charges": "+2/0", "above_valence_band_eV": 4.13, "below_conduction_band_eV": 1.52}, {"charges": "0/-1", "above_valence_band_eV": 4.42, "below_conduction_band_eV": 1.23}, {"charges": "-1/-2", "above_valence_band_eV": 5.21, "below_conduction_band_eV": 0.44}, {"charges": "-2/-3", "above_valence_band_eV": 5.38, "below_conduction_band_eV": 0.28}], "formation_energy_with_fermi_level_at_valence_band_top_eV": {"+5": -13.09, "+4": -10.63, "+3": -8.02, "+2": -4.53, "+1": -0.33, "0": 3.73, "-1": 8.15, "-2": 13.37, "-3": 18.75}, "formation_energy_with_fermi_level_in_mid_gap_eV": 0.47, "growth_for_these_energies": {"favours_the_defect": "most", "chemical_potentials_from_elements_at_0_K_eV": {"B": -0.95, "O": -6.46}, "in_equilibrium_with": ["elemental Y", "solid YB₂ from the Materials Project"]}, "unpaired_electrons": {"+5": 0, "+4": 1, "+3": 0, "+2": 1, "0": 1, "-1": 0, "-2": 1, "-3": 0}, "capture_of_a_carrier": {"charge_before": 4, "captures": "electron", "zero_phonon_line_eV": 3.04, "relaxation_energy_eV": 1.48, "mean_phonon_energy_meV": null, "huang_rhys_factor": null, "classical_barrier_to_nonradiative_capture_eV": null, "emission_peak_if_radiative_eV": 1.56, "emission_width_at_300_K_eV": null}}, "bader_charges": {"method": "Bader's partition of r²SCAN's density in our DFT code, on VASP's structures and spins, in units of e. They are usually much smaller than formal charges.", "doubt": "For this defect, or for many in silicon, our DFT code warned of the partition, or left some electrons in basins without a nucleus. So all these charges may be far off.", "by_the_cell's_charge": {"+5": {"guest": 2.41, "atom_that_it_replaces": -1.47, "nearest_neighbours": [{"element": "O", "count": 4, "mean_charge": -1.57, "in_the_perfect_crystal": -1.47}]}, "+4": {"guest": 2.41, "atom_that_it_replaces": -1.47, "nearest_neighbours": [{"element": "O", "count": 4, "mean_charge": -1.57, "in_the_perfect_crystal": -1.47}]}, "+3": {"guest": 0.99, "atom_that_it_replaces": -1.47, "nearest_neighbours": [{"element": "O", "count": 2, "mean_charge": -1.6, "in_the_perfect_crystal": -1.47}]}, "+2": {"guest": 0.95, "atom_that_it_replaces": -1.47, "nearest_neighbours": [{"element": "O", "count": 2, "mean_charge": -1.61, "in_the_perfect_crystal": -1.47}]}, "0": {"guest": -0.77, "atom_that_it_replaces": -1.47, "nearest_neighbours": [{"element": "O", "count": 1, "mean_charge": -1.63, "in_the_perfect_crystal": -1.47}]}, "−1": {"guest": -1.28, "atom_that_it_replaces": -1.47, "nearest_neighbours": [{"element": "O", "count": 1, "mean_charge": -1.57, "in_the_perfect_crystal": -1.47}]}, "−2": {"guest": -1.96, "atom_that_it_replaces": -1.47, "nearest_neighbours": [{"element": "Y", "count": 4, "mean_charge": 2.02, "in_the_perfect_crystal": 2.21}]}, "−3": {"guest": -2.3, "atom_that_it_replaces": -1.47, "nearest_neighbours": [{"element": "Y", "count": 4, "mean_charge": 1.96, "in_the_perfect_crystal": 2.21}]}}}, "second_code": {"method": "Our DFT code repeated the stable states in r²SCAN as single points on VASP's structures and spins, with its own PAW files and its own energies of the elements. It then searched each for a lower electronic state, with the spin free and the atoms held. The structures, the band edges, any change in a larger supercell and any hydrogen-like estimate are taken from the first calculation, so those aren't checked.", "levels_above_valence_band": {"(+5/+4)": {"VASP_eV": 2.46, "dft_eV": 2.48, "difference_as_percent_of_the_gap": 0.4}, "(+4/+3)": {"VASP_eV": 2.61, "dft_eV": 2.66, "difference_as_percent_of_the_gap": 0.9}, "(+3/+2)": {"VASP_eV": 3.49, "dft_eV": 3.51, "difference_as_percent_of_the_gap": 0.4}, "(+2/0)": {"VASP_eV": 4.13, "dft_eV": 4.15, "difference_as_percent_of_the_gap": 0.4}, "(0/−1)": {"VASP_eV": 4.42, "dft_eV": 4.42, "difference_as_percent_of_the_gap": -0.1}, "(−1/−2)": {"VASP_eV": 5.21, "dft_eV": 5.21, "difference_as_percent_of_the_gap": 0.0}, "(−2/−3)": {"VASP_eV": 5.38, "dft_eV": 5.35, "difference_as_percent_of_the_gap": -0.4}}, "formation_energy_from_the_elements_in_mid_gap": {"VASP_eV": 6.17, "dft_eV": 5.98, "difference_as_percent": -3.0}, "search_by_charge": {"+5": "It found no state more than 0.05 eV lower.", "+4": "It found no state more than 0.05 eV lower.", "+3": "It found no state more than 0.05 eV lower.", "+2": "It found no state more than 0.05 eV lower.", "0": "It found no state more than 0.05 eV lower.", "−1": "It found no state more than 0.05 eV lower.", "−2": "It found no state more than 0.05 eV lower.", "−3": "It found no state more than 0.05 eV lower."}}, "g0w0": {"method": "Our DFT code ran G₀W₀ from r²SCAN, without spin–orbit coupling, on the host's own cell, with a k-mesh of 2×2×2, and on the defect's closed shells, with the supercell's 80 sites and one k-point. A closed shell's quasiparticle gives the level with the atoms held, and our own code corrects that for the cell's size, taking its charge as a point. VASP's energy of the relaxation that follows is added where an electron leaves, and subtracted where one arrives. A level that takes several electrons at once is the mean of its steps. These levels weren't converged in the cell's size or checked against measurements, and a d or f level can depend strongly on the functional from which G₀W₀ starts.", "host's_gap_eV": 6.19, "levels": {"(+5/+4)": {"r²SCAN's_level_as_percent_of_HSE06's_gap": 43, "G₀W₀'s_level_above_its_valence_band_eV": 2.77, "as_percent_of_its_gap": 45, "steps": [{"from_charge": 5, "to_charge": 4, "G₀W₀'s_level_with_the_atoms_held_eV": 3.81, "r²SCAN's_relaxation_energy_in_the_first_supercell_eV": 0.76, "change_in_a_larger_supercell_eV": -0.28}]}, "(+4/+3)": {"r²SCAN's_level_as_percent_of_HSE06's_gap": 46, "G₀W₀'s_level_above_its_valence_band_eV": 2.73, "as_percent_of_its_gap": 44, "steps": [{"from_charge": 3, "to_charge": 4, "G₀W₀'s_level_with_the_atoms_held_eV": 0.42, "r²SCAN's_relaxation_energy_in_the_first_supercell_eV": 2.35, "change_in_a_larger_supercell_eV": -0.04}]}, "(+3/+2)": {"r²SCAN's_level_as_percent_of_HSE06's_gap": 62, "G₀W₀'s_level_above_its_valence_band_eV": 3.84, "as_percent_of_its_gap": 62, "steps": [{"from_charge": 3, "to_charge": 2, "G₀W₀'s_level_with_the_atoms_held_eV": 4.72, "r²SCAN's_relaxation_energy_in_the_first_supercell_eV": 0.85, "change_in_a_larger_supercell_eV": -0.03}]}, "(0/−1)": {"r²SCAN's_level_as_percent_of_HSE06's_gap": 78, "G₀W₀'s_level_above_its_valence_band_eV": 4.7, "as_percent_of_its_gap": 76, "steps": [{"from_charge": -1, "to_charge": 0, "G₀W₀'s_level_with_the_atoms_held_eV": 3.9, "r²SCAN's_relaxation_energy_in_the_first_supercell_eV": 0.77, "change_in_a_larger_supercell_eV": 0.03}]}, "(−1/−2)": {"r²SCAN's_level_as_percent_of_HSE06's_gap": 92, "G₀W₀'s_level_above_its_valence_band_eV": 5.68, "as_percent_of_its_gap": 92, "steps": [{"from_charge": -1, "to_charge": -2, "G₀W₀'s_level_with_the_atoms_held_eV": 6.69, "r²SCAN's_relaxation_energy_in_the_first_supercell_eV": 1.02, "change_in_a_larger_supercell_eV": 0.01}]}, "(−2/−3)": {"r²SCAN's_level_as_percent_of_HSE06's_gap": 95, "G₀W₀'s_level_above_its_valence_band_eV": 5.73, "as_percent_of_its_gap": 93, "steps": [{"from_charge": -3, "to_charge": -2, "G₀W₀'s_level_with_the_atoms_held_eV": 4.96, "r²SCAN's_relaxation_energy_in_the_first_supercell_eV": 0.72, "change_in_a_larger_supercell_eV": 0.05}]}}}}, "HSE06": {"method": {"name": "HSE06 supercell at one k-point, with the atoms relaxed from where r²SCAN left them after a search in PBEsol, and also from where the other hybrid did, and corrected for its size, with r²SCAN's changes of energy in a larger supercell of 160 atoms", "program": "Our DFT code, after the semilocal runs in VASP 6.6.1, with our own scripts for the search, the relaxations and the size correction", "known_error": "As it's run here, against 18 measured levels of s and p elements on a site (13 in Si or Ge), this method was 0.08 eV off on average, or 9% of the gap (36% at worst), and mostly too high, where guessing mid-gap is 32% off. That passed our mark. The tests of the method as it's run here weren't blind: the calculation, and our rules for which values count, were refined after results on those cases had been seen, though nothing was fitted to them."}, "values": {"host_band_gap_eV": 5.65, "stable_charges": [5, 4, 3, 2, 0, -1, -3], "further_charges_may_be_stable": true, "transition_levels": [{"charges": "+5/+4", "above_valence_band_eV": 2.51, "below_conduction_band_eV": 3.14}, {"charges": "+4/+3", "above_valence_band_eV": 2.94, "below_conduction_band_eV": 2.72}, {"charges": "+3/+2", "above_valence_band_eV": 3.55, "below_conduction_band_eV": 2.1}, {"charges": "+2/0", "above_valence_band_eV": 4.27, "below_conduction_band_eV": 1.39}, {"charges": "0/-1", "above_valence_band_eV": 4.4, "below_conduction_band_eV": 1.25}, {"charges": "-1/-3", "above_valence_band_eV": 5.37, "below_conduction_band_eV": 0.28}], "capture_of_a_carrier": {"charge_before": 3, "captures": "hole", "zero_phonon_line_eV": 2.94, "relaxation_energy_eV": 2.83, "mean_phonon_energy_meV": null, "huang_rhys_factor": null, "classical_barrier_to_nonradiative_capture_eV": null, "emission_peak_if_radiative_eV": null, "emission_width_at_300_K_eV": null}}}, "DD-RSH-CAM": {"method": {"name": "DD-RSH-CAM supercell at one k-point, with the atoms relaxed from where r²SCAN left them after a search in PBEsol, and corrected for its size, with r²SCAN's changes of energy in a larger supercell of 160 atoms", "program": "Our DFT code, after the semilocal runs in VASP 6.6.1, with our own scripts for the search, the relaxations and the size correction", "known_error": "As it's run here, against 16 measured levels of s and p elements on a site (13 in Si or Ge), this method was 0.10 eV off on average, or 10% of the gap (42% at worst), and mostly too high, where guessing mid-gap is 31% off. That passed our mark. It gave no value for 2 more. The tests of the method as it's run here weren't blind: the calculation, and our rules for which values count, were refined after results on those cases had been seen, though nothing was fitted to them."}, "values": {"host_band_gap_eV": 7.08, "stable_charges": [5, 4, 3, 2, 0, -1, -2, -3], "further_charges_may_be_stable": true, "transition_levels": [{"charges": "+5/+4", "above_valence_band_eV": 3.56, "below_conduction_band_eV": 3.52}, {"charges": "+4/+3", "above_valence_band_eV": 4.32, "below_conduction_band_eV": 2.76}, {"charges": "+3/+2", "above_valence_band_eV": 4.61, "below_conduction_band_eV": 2.48}, {"charges": "+2/0", "above_valence_band_eV": 5.45, "below_conduction_band_eV": 1.63}, {"charges": "0/-1", "above_valence_band_eV": 5.54, "below_conduction_band_eV": 1.54}, {"charges": "-1/-2", "above_valence_band_eV": 6.45, "below_conduction_band_eV": 0.63}, {"charges": "-2/-3", "above_valence_band_eV": 6.47, "below_conduction_band_eV": 0.61}]}}}, "formation_energy_from_the_elements_in_mid_gap": {"about": "The guest comes from its element at 0 K, and any atom that it replaces returns to its own, so no compound limits their chemical potentials. The Fermi level is in the middle of HSE06's gap, and each method has its own lowest charge there. The elements have r²SCAN's structures and magnetic orders in each method, but for weak moments and moves worth under 0.05 eV, and any change that r²SCAN found in a larger supercell is added in each. Unless it's noted otherwise, the r²SCAN and rev-vdW-DF2 values are VASP's, shifted by our DFT code's difference from it on single points in r²SCAN. The HSE06 value comes from the same code and supercells as its levels, with no dispersion forces. The rev-vdW-DF2 value comes from single points in VASP on r²SCAN's structures and spins, at each charge within 0.5 eV of the lowest in r²SCAN. HSE06's and rev-vdW-DF2's formation energies haven't been checked against measurements. The charge in mid-gap is +3 in r²SCAN, +4 in HSE06, +3 in rev-vdW-DF2.", "r²SCAN": {"program": "VASP, shifted towards our DFT code", "charge": 3, "energy_eV": 5.98}, "HSE06": {"program": "our DFT code", "charge": 4, "energy_eV": 5.44, "by_charge_with_fermi_level_at_valence_band_top_eV": {"+5": -8.38, "+4": -5.86, "+3": -2.93, "+2": 0.63, "0": 9.16, "−1": 13.56, "−3": 24.31}}, "rev-vdW-DF2": {"program": "VASP, shifted towards our DFT code", "charge": 3, "energy_eV": 6.17}, "agreement": {"on_the_sign": "they agree", "spread_eV": 0.73, "spread_as_percent_of_the_mean_size": 12}}, "explaining_quantities": {"about": "These are for the first supercell, and the charges that came out stable, except those whose energy is only an estimate. Each functional relaxes from the last one's structure, and stops once it's predicted to gain under 8 meV more (16 in r²SCAN, after its first step), so distances may be a few hundredths of an Å off its own minimum, or still the last one's. One k-point can split bonds that should be equal, by as much as 6% for a soft centre in a narrow gap, and so a splitting of that size doesn't show a real distortion. A guest's move off its site may be false too. Orbitals are Kohn–Sham ones at the supercell's one k-point, which misses the band edges, and count from that functional's own valence-band top with no correction for the cell's charge, so they aren't transition levels. The nearest atoms needn't all be bonded.", "host_band_edges_on_r²SCAN's_structure_with_the_mean_potentials_aligned": {"r²SCAN": {"valence_band_top_eV": 0.0, "conduction_band_bottom_eV": 4.67}, "HSE06": {"valence_band_top_eV": -0.74, "conduction_band_bottom_eV": 4.92}}, "host_static_permittivity_in_r²SCAN_principal_values": [12.8, 12.8, 12.8], "r²SCAN": {"moments_and_shares": "within VASP's atomic spheres", "nearest_atoms_of_the_replaced_atom_Å": {"Y": [2.25, 2.27, 2.28, 2.33]}, "by_charge": {"+5": {"nearest_atoms_Å": {"O": [1.48, 1.5, 1.52, 1.52]}, "guest_off_its_site_Å": 2.36, "largest_move_of_a_host_atom_Å": 2.48, "the_cell's_moment_μB": 0, "highest_filled_orbital": {"eV": -0.09, "percent_on_the_guest": 0}, "lowest_empty_orbital": {"eV": 3.5, "percent_on_the_guest": 0}}, "+4": {"nearest_atoms_Å": {"O": [1.5, 1.5, 1.51, 1.51]}, "guest_off_its_site_Å": 2.78, "largest_move_of_a_host_atom_Å": 0.92, "the_cell's_moment_μB": 1, "moment_on_the_guest_μB": 0.0, "highest_filled_orbital": {"eV": 2.4, "percent_on_the_guest": 0}, "lowest_empty_orbital": {"eV": 3.78, "percent_on_the_guest": 0}}, "+3": {"nearest_atoms_Å": {"O": [1.4, 1.4], "Y": [2.62, 2.66]}, "guest_off_its_site_Å": 2.25, "largest_move_of_a_host_atom_Å": 0.42, "the_cell's_moment_μB": 0, "highest_filled_orbital": {"eV": 1.01, "percent_on_the_guest": 29}, "lowest_empty_orbital": {"eV": 3.9, "percent_on_the_guest": 5}}, "+2": {"nearest_atoms_Å": {"O": [1.4, 1.41], "Y": [2.62, 2.66]}, "guest_off_its_site_Å": 2.33, "largest_move_of_a_host_atom_Å": 0.39, "the_cell's_moment_μB": 1, "moment_on_the_guest_μB": 0.03, "highest_filled_orbital": {"eV": 2.95, "percent_on_the_guest": 7}, "lowest_empty_orbital": {"eV": 4.28, "percent_on_the_guest": 5}}, "0": {"no_atom_moved_in_this_functional": true, "nearest_atoms_Å": {"O": [1.48], "Y": [2.49, 2.69, 2.74]}, "guest_off_its_site_Å": 1.68, "largest_move_of_a_host_atom_Å": 0.3, "the_cell's_moment_μB": 1, "moment_on_the_guest_μB": 0.22, "highest_filled_orbital": {"eV": 3.08, "percent_on_the_guest": 25}, "lowest_empty_orbital": {"eV": 4.04, "percent_on_the_guest": 20}}, "-1": {"no_atom_moved_in_this_functional": true, "nearest_atoms_Å": {"O": [1.59], "Y": [2.43, 2.63, 2.66]}, "guest_off_its_site_Å": 1.66, "largest_move_of_a_host_atom_Å": 0.32, "the_cell's_moment_μB": 0, "highest_filled_orbital": {"eV": 3.19, "percent_on_the_guest": 26}, "lowest_empty_orbital": {"eV": 4.86, "percent_on_the_guest": 2}}, "-2": {"nearest_atoms_Å": {"Y": [2.29, 2.33, 2.35, 2.52]}, "guest_off_its_site_Å": 0.32, "largest_move_of_a_host_atom_Å": 0.24, "the_cell's_moment_μB": 1, "moment_on_the_guest_μB": 0.3, "highest_filled_orbital": {"eV": 3.38, "percent_on_the_guest": 28}, "lowest_empty_orbital": {"eV": 4.38, "percent_on_the_guest": 23}}, "-3": {"nearest_atoms_Å": {"Y": [2.28, 2.3, 2.3, 2.53]}, "guest_off_its_site_Å": 0.41, "largest_move_of_a_host_atom_Å": 0.28, "the_cell's_moment_μB": 0, "highest_filled_orbital": {"eV": 3.66, "percent_on_the_guest": 27}, "lowest_empty_orbital": {"eV": 5.07, "percent_on_the_guest": 1}}}}, "HSE06": {"moments_and_shares": "Hirshfeld's and Voronoi's, in our DFT code", "nearest_atoms_of_the_replaced_atom_Å": {"Y": [2.25, 2.27, 2.28, 2.33]}, "by_charge": {"+5": {"nearest_atoms_Å": {"O": [1.48, 1.5, 1.51, 1.52]}, "guest_off_its_site_Å": 2.36, "largest_move_of_a_host_atom_Å": 2.47, "the_cell's_moment_μB": 0, "highest_filled_orbital": {"eV": -0.1, "percent_on_the_guest": 0}, "lowest_empty_orbital": {"eV": 4.64, "percent_on_the_guest": 0}}, "+4": {"nearest_atoms_Å": {"O": [1.49, 1.5, 1.51, 1.51]}, "guest_off_its_site_Å": 2.78, "largest_move_of_a_host_atom_Å": 0.92, "the_cell's_moment_μB": 1, "moment_on_the_guest_μB": 0.01, "highest_filled_orbital": {"eV": 3.06, "percent_on_the_guest": 0}, "lowest_empty_orbital": {"eV": 4.86, "percent_on_the_guest": 0}}, "+3": {"nearest_atoms_Å": {"O": [1.4, 1.4], "Y": [2.62, 2.66]}, "guest_off_its_site_Å": 2.25, "largest_move_of_a_host_atom_Å": 0.42, "the_cell's_moment_μB": 0, "highest_filled_orbital": {"eV": 1.33, "percent_on_the_guest": 46}, "lowest_empty_orbital": {"eV": 4.94, "percent_on_the_guest": 5}}, "+2": {"nearest_atoms_Å": {"O": [1.4, 1.41], "Y": [2.62, 2.66]}, "guest_off_its_site_Å": 2.33, "largest_move_of_a_host_atom_Å": 0.39, "the_cell's_moment_μB": 1, "moment_on_the_guest_μB": 0.03, "highest_filled_orbital": {"eV": 3.59, "percent_on_the_guest": 7}, "lowest_empty_orbital": {"eV": 5.33, "percent_on_the_guest": 5}}, "0": {"nearest_atoms_Å": {"O": [1.48], "Y": [2.49, 2.68, 2.75]}, "guest_off_its_site_Å": 1.67, "largest_move_of_a_host_atom_Å": 0.31, "the_cell's_moment_μB": 1, "moment_on_the_guest_μB": 0.37, "highest_filled_orbital": {"eV": 3.47, "percent_on_the_guest": 41}, "lowest_empty_orbital": {"eV": 4.97, "percent_on_the_guest": 36}}, "-1": {"nearest_atoms_Å": {"O": [1.6], "Y": [2.41, 2.63, 2.65]}, "guest_off_its_site_Å": 1.66, "largest_move_of_a_host_atom_Å": 0.33, "the_cell's_moment_μB": 0, "highest_filled_orbital": {"eV": 3.54, "percent_on_the_guest": 44}, "lowest_empty_orbital": {"eV": 5.8, "percent_on_the_guest": 10}}, "-3": {"nearest_atoms_Å": {"Y": [2.28, 2.3, 2.31, 2.54]}, "guest_off_its_site_Å": 0.41, "largest_move_of_a_host_atom_Å": 0.28, "the_cell's_moment_μB": 0, "highest_filled_orbital": {"eV": 4.13, "percent_on_the_guest": 47}, "lowest_empty_orbital": {"eV": 6.08, "percent_on_the_guest": 1}}}}, "DD-RSH-CAM": {"moments_and_shares": "Hirshfeld's and Voronoi's, in our DFT code", "nearest_atoms_of_the_replaced_atom_Å": {"Y": [2.26, 2.27, 2.28, 2.32]}, "by_charge": {"+5": {"nearest_atoms_Å": {"O": [1.47, 1.49, 1.49, 1.49]}, "guest_off_its_site_Å": 2.36, "largest_move_of_a_host_atom_Å": 2.48, "the_cell's_moment_μB": 0, "highest_filled_orbital": {"eV": -0.11, "percent_on_the_guest": 0}, "lowest_empty_orbital": {"eV": 6.19, "percent_on_the_guest": 0}}, "+4": {"nearest_atoms_Å": {"O": [1.48, 1.49, 1.49, 1.49]}, "guest_off_its_site_Å": 2.77, "largest_move_of_a_host_atom_Å": 0.93, "the_cell's_moment_μB": 1, "moment_on_the_guest_μB": 0.01, "highest_filled_orbital": {"eV": 3.66, "percent_on_the_guest": 0}, "lowest_empty_orbital": {"eV": 6.32, "percent_on_the_guest": 0}}, "+3": {"nearest_atoms_Å": {"O": [1.38, 1.39], "Y": [2.63, 2.67]}, "guest_off_its_site_Å": 2.25, "largest_move_of_a_host_atom_Å": 0.44, "the_cell's_moment_μB": 0, "highest_filled_orbital": {"eV": 1.81, "percent_on_the_guest": 48}, "lowest_empty_orbital": {"eV": 6.45, "percent_on_the_guest": 5}}, "+2": {"nearest_atoms_Å": {"O": [1.39, 1.39], "Y": [2.63, 2.66]}, "guest_off_its_site_Å": 2.33, "largest_move_of_a_host_atom_Å": 0.41, "the_cell's_moment_μB": 1, "moment_on_the_guest_μB": 0.04, "highest_filled_orbital": {"eV": 4.25, "percent_on_the_guest": 7}, "lowest_empty_orbital": {"eV": 6.87, "percent_on_the_guest": 4}}, "0": {"nearest_atoms_Å": {"O": [1.49], "Y": [2.49, 2.69, 2.75]}, "guest_off_its_site_Å": 1.68, "largest_move_of_a_host_atom_Å": 0.31, "the_cell's_moment_μB": 1, "moment_on_the_guest_μB": 0.37, "highest_filled_orbital": {"eV": 4.09, "percent_on_the_guest": 42}, "lowest_empty_orbital": {"eV": 6.53, "percent_on_the_guest": 35}}, "-1": {"nearest_atoms_Å": {"O": [1.61], "Y": [2.43, 2.63, 2.66]}, "guest_off_its_site_Å": 1.67, "largest_move_of_a_host_atom_Å": 0.33, "the_cell's_moment_μB": 0, "highest_filled_orbital": {"eV": 4.17, "percent_on_the_guest": 45}, "lowest_empty_orbital": {"eV": 7.36, "percent_on_the_guest": 10}}, "-2": {"nearest_atoms_Å": {"Y": [2.3, 2.35, 2.37, 2.54]}, "guest_off_its_site_Å": 0.34, "largest_move_of_a_host_atom_Å": 0.23, "the_cell's_moment_μB": 1, "moment_on_the_guest_μB": 0.45, "highest_filled_orbital": {"eV": 4.48, "percent_on_the_guest": 49}, "lowest_empty_orbital": {"eV": 6.96, "percent_on_the_guest": 40}}, "-3": {"nearest_atoms_Å": {"Y": [2.29, 2.31, 2.31, 2.55]}, "guest_off_its_site_Å": 0.43, "largest_move_of_a_host_atom_Å": 0.27, "the_cell's_moment_μB": 0, "highest_filled_orbital": {"eV": 4.71, "percent_on_the_guest": 48}, "lowest_empty_orbital": {"eV": 7.53, "percent_on_the_guest": 1}}}}}, "structure": {"host": {"relaxed_in": "r²SCAN", "relaxed_by": "our DFT code", "cell": {"a": 10.609}, "sites": [["Y", "8a", 0, 0, 0], ["Y", "24d", 0.2826, 0, 0.25], ["O", "48e", 0.0983, 0.1408, 0.6299]], "starting_structure": "a measured one from the Crystallography Open Database"}, "defect_in_r²SCAN": {"supercell_vectors_Å": [[0.0, 0.0, -10.609], [0.0, 10.609, 0.0], [10.609, 0.0, 0.0]], "the_16_nearest_atoms_from_the_guest_by_charge_Å": {"+5": [["O", -0.85, 0.81, 0.9], ["O", -0.85, -0.84, -0.91], ["O", 0.89, 0.9, -0.84], ["O", 0.9, -0.93, 0.81], ["Y", 2.78, 0.29, 0.37], ["Y", 0.15, 0.12, -2.82], ["Y", 0.16, -2.82, -0.16], ["Y", -2.85, 0.05, 0.09], ["Y", 0.3, 0.13, 2.87], ["Y", 0.31, 2.84, 0.46], ["O", 1.79, 1.55, 1.79], ["O", -0.69, 3.86, -1.2], ["O", -3.57, 1.43, -1.53], ["O", -1.25, 1.43, -3.68], ["O", -0.77, -3.82, 1.42], ["O", -1.19, -1.29, 3.77]], "+4": [["O", 0.92, -0.84, -0.83], ["O", -0.92, -0.84, 0.84], ["O", -0.84, 0.86, -0.91], ["O", 0.83, 0.86, 0.93], ["Y", 0.05, -2.8, -0.03], ["Y", 0.19, 2.81, -0.15], ["Y", -2.82, 0.31, -0.02], ["Y", -0.28, 0.32, 2.81], ["Y", 2.83, 0.4, -0.11], ["Y", 0.43, 0.39, -2.81], ["O", 1.7, 1.9, -1.48], ["O", -1.24, -0.61, -3.83], ["O", -1.57, -3.5, -1.4], ["O", 1.35, -0.64, 3.81], ["O", -3.69, -1.12, -1.38], ["O", 1.67, -3.5, 1.35]], "+3": [["O", -0.6, 0.49, 1.16], ["O", -0.62, -1.12, -0.57], ["Y", 0.71, -0.44, -2.49], ["Y", 0.68, 2.47, 0.72], ["Y", -2.63, -0.37, 0.36], ["O", 1.7, -1.85, 1.65], ["O", 2.13, -1.71, -1.27], ["O", 2.13, 1.07, 1.87], ["Y", 2.99, -0.42, 0.39], ["Y", 0.72, -3.08, 0.05], ["Y", 0.72, -0.36, 3.07], ["O", -0.32, 3.47, -0.95], ["O", -0.81, 0.99, -3.38], ["O", -3.26, 1.02, -1.27], ["Y", -1.99, 2.62, -2.31], ["O", -0.81, 3.5, 1.92]], "+2": [["O", -0.64, 0.53, 1.13], ["O", -0.65, -1.1, -0.61], ["Y", 0.72, -0.3, -2.5], ["Y", 0.76, 2.48, 0.56], ["Y", -2.64, -0.31, 0.29], ["O", 1.7, -1.78, 1.57], ["Y", 2.96, -0.28, 0.28], ["O", 2.14, -1.64, -1.35], ["O", 2.13, 1.13, 1.85], ["Y", 0.73, -3.01, -0.03], ["Y", 0.73, -0.29, 3.0], ["O", -3.21, 1.09, -1.35], ["O", -0.81, 1.08, -3.45], ["O", -0.37, 3.56, -1.02], ["O", -0.79, 3.56, 1.83], ["Y", -2.04, -2.62, -2.42]], "0": [["O", -0.87, 1.0, 0.66], ["Y", 0.03, 0.0, 2.49], ["Y", -0.12, -2.56, -0.82], ["Y", -2.6, 0.27, -0.83], ["Y", 0.14, 2.61, -0.84], ["Y", 2.63, -0.24, -0.82], ["O", 1.7, 1.37, -1.99], ["O", -1.69, -1.35, -2.02], ["Y", 0.02, 0.0, -3.02], ["O", 1.4, -1.64, -2.23], ["O", -1.34, 1.65, -2.27], ["O", -1.37, -1.64, 3.09], ["O", 1.42, 1.65, 3.1], ["Y", -2.27, 2.65, 1.87], ["O", 1.56, -1.3, 3.45], ["O", -3.81, -1.28, 0.26]], "-1": [["O", -0.95, 1.09, 0.66], ["Y", -0.01, 0.0, 2.43], ["Y", 0.16, 2.5, -0.8], ["Y", -0.17, -2.52, -0.82], ["Y", -2.54, 0.25, -0.8], ["Y", 2.55, -0.21, -0.81], ["O", -1.71, -1.35, -2.07], ["O", 1.72, 1.35, -2.07], ["Y", 0.0, 0.0, -3.05], ["O", 1.37, -1.64, -2.25], ["O", -1.35, 1.64, -2.29], ["O", 1.4, 1.67, 3.09], ["O", -1.41, -1.65, 3.09], ["Y", -2.28, 2.64, 1.82], ["O", 1.52, -1.3, 3.41], ["O", -1.54, 1.3, 3.5]], "-2": [["Y", -0.99, 0.97, 1.83], ["Y", 1.81, 0.6, -1.34], ["Y", -0.9, -1.75, -1.29], ["Y", 1.35, -1.68, 1.31], ["O", 0.48, -0.73, -2.88], ["O", -2.11, 2.19, 0.24], ["O", 0.55, -0.36, 3.05], ["O", 3.09, -0.75, 0.23], ["O", 0.57, -3.19, -0.23], ["O", 0.65, 2.2, -2.42], ["O", -2.47, -0.41, -2.39], ["O", -2.36, -0.73, 2.64], ["Y", -0.83, 3.39, -1.15], ["O", 2.97, 2.17, -0.25], ["O", -2.31, -2.86, 0.22], ["O", 0.45, 2.58, 2.65]], "-3": [["Y", 1.8, 0.54, -1.3], ["Y", -0.93, 0.89, 1.9], ["Y", -0.86, -1.75, -1.22], ["Y", 1.34, -1.68, 1.35], ["O", -2.09, 2.14, 0.35], ["O", 0.52, -0.82, -2.92], ["O", 3.13, -0.82, 0.28], ["O", 0.58, -0.42, 3.17], ["O", 0.6, -3.23, -0.18], ["O", 0.72, 2.17, -2.39], ["O", -2.49, -0.48, -2.36], ["Y", -0.76, 3.27, -1.06], ["Y", -0.86, 0.8, -3.46], ["O", -2.33, -0.79, 2.72], ["O", 3.02, 2.11, -0.19], ["O", -2.29, -2.93, 0.28]]}}}, "notes": {"on all the methods": ["Charges from +5 to −3 were calculated, in a supercell of 80 atoms whose images lie 10.6 Å apart. There, at one mean-value k-point, away from Γ, VASP relaxed 201 defect structures with PBEsol, and then, with r²SCAN, the best at each charge that the defect held. A relaxation stops, often at its first step in the second functional, once it is predicted to gain under 4 meV more in the first or 8 meV in the second (16 after its first step), and that gain is counted. One that runs out of steps may have up to 50 meV left. The size correction (after Kumagai and Oba) uses a static permittivity of 12.8. Of the structures in PBEsol, 100 began from random distortions, at charges of +5, +4, +3, +2, +1, 0, −1, −2 and −3. Where PBEsol left other forms near the best there, the lowest few were relaxed in r²SCAN too. Last, twelve in PBEsol began from the best structure of a nearby charge. That stage, with its finds carried to nearby charges, lowered the first supercell's own state by 0.24 eV at +5 and 0.07 eV at +1. Since the first supercell's size can decide between close structures, one more of them, at a charge of +5, was relaxed in r²SCAN in a larger one too. No clearly lower state came of that.", "Only the nearest neighbours are listed, so longer bonds may be left out.", "Every value leaves out spin–orbit coupling, which in r²SCAN hardly changes the host's gap.", "The host was relaxed with its symmetry kept. On a coarser k-mesh that both codes took, VASP's gap with the supercell's PAW files differs from our DFT code's in HSE06 by −0.007 eV (−0.1%), and in DD-RSH-CAM by −0.018 eV (−0.3%).", "DD-RSH-CAM's share of exact exchange comes from the electronic permittivity in r²SCAN, and wasn't made self-consistent. Fitted to the screening in the random-phase approximation on r²SCAN's bands, its inverse range is 1.37 Å⁻¹.", "The search can still miss a lower structure. In 91 settled defects of a random sample, twelve further random starting structures at each charge that they held lowered the least energy at some Fermi level by over 0.1 eV in 11, in r²SCAN's first supercell. The median of those falls was 0.4 eV (17% of the gap), and the largest 1.9 eV. Counting unstable charges too, 27 of 424 states fell by over 0.1 eV. This record's values include no such further random structures.", "At a charge of +5 and +1, the stage with random starts replaced the search's earlier state, for a gain of under 0.5 eV. That earlier state may not have gone on to any larger supercell or hybrid, where it could be the lower. ", "To scale any error here, 0.1 eV is 1.8% of this crystal's gap in HSE06. The tests and other runs of ours that the methods' notes cite mostly used earlier builds of the programs."], "on r²SCAN": ["Aligned by the mean electrostatic potential, HSE06's valence-band top lies 0.74 eV below r²SCAN's, and its conduction-band bottom 0.24 eV above r²SCAN's, whose gap is 4.67 eV with the supercell's settings. Unless it is said below, a deep level stays put while those edges move, so its depth changes by that edge's shift.", "With r²SCAN, VASP also relaxed the states that are stable or nearly so in a larger supercell, of 160 atoms whose images lie 15.0 Å apart, and corrected them likewise. That changed their energies by +0.39 eV at +5, +0.11 eV at +4, +0.07 eV at +3, +0.04 eV at +2, −0.02 eV at +1, −0.03 eV at 0, −0.01 eV at −1, +0.01 eV at −2 and +0.06 eV at −3. The results include those changes, while the structures and the relaxation that follows a capture are the first cell's. Any other charge takes the change of the nearest one that was repeated. Counting from the valence-band top, the first cell alone gave (+5/+3) at 2.69 eV; (+3/+2) at 3.52 eV; (+2/0) at 4.17 eV; (0/−1) at 4.39 eV; (−1/−2) at 5.20 eV; (−2/−3) at 5.33 eV. A still larger cell might move (+5/+4) by up to as much again, either way.", "The level (+2/0) takes more than one electron at once, but there the charge +1 lies 0.07 eV higher, so near that a negative U isn't shown.", "At a charge of −3, it has 4 Y at 2.28 to 2.53 Å, where O had 4 Y at 2.25 to 2.33 Å, and lies 0.4 Å off the site. At a charge of −2, with one unpaired electron and 40% of the atoms' spin on one B, it has 4 Y at 2.29 to 2.52 Å, where O had 4 Y at 2.25 to 2.33 Å, and lies 0.3 Å off the site. At a charge of −1, it has 1 O at 1.59 Å and 1 Y at 2.43 Å, where O had 4 Y at 2.25 to 2.33 Å (of which 3 Y are now 2.66 to 4.05 Å away), and lies 1.7 Å off the site. At a charge of 0, with one unpaired electron and 35% of the atoms' spin on one B, it has 1 O at 1.48 Å, where O had 4 Y at 2.25 to 2.33 Å (of which 4 Y are now 2.49 to 4.09 Å away), and lies 1.7 Å off the site. At a charge of +2, with one unpaired electron and 56% of the atoms' spin on two Y, it has 2 O at 1.41 Å, where O had 4 Y at 2.25 to 2.33 Å (of which 4 Y are now 2.62 to 4.71 Å away), and lies 2.3 Å off the site.", "At a charge of +4 the defect can capture an electron from the conduction-band bottom, which frees 3.04 eV. The atoms then rearrange, by 11.8 amu^½ Å in mass-weighted distance, and give 1.48 eV to phonons, so the emission peaks at 1.56 eV. Of that relaxation, 0.34 eV is the correction for the cell's size, mostly for the ions' polarisation beyond it. The motion and its forces are only those within the cell. An atom moves by 1.5 Å or more, even to the nearest copy of the final structure. Any error in HSE06's gap passes into these energies. So this capture's relaxation probably includes a step from one well to another, which one pair of parabolas doesn't describe, and no phonon energy, Huang–Rhys factor, barrier or width is given. The electron is taken from its band's edge, though by this method it first traps itself in this crystal, by perhaps 0.41 eV, which would lower the zero-phonon line by as much. In our tests of an earlier version of this method in GaN, emission peaks were 0.15 to 0.9 eV too low, or 4 to 26% of its gap.", "That near the conduction-band bottom, and at so high a charge, (−2/−3) may not lie in the gap at all, given the error of the correction for the cell's size. At a charge of +5 the correction for the cell's size is 3.2 eV. It takes the charge as a point, and hasn't been tested here at so high a charge, so what rests on that state is less sure than usual.", "O₂ is taken as no richer than at 1000 K and 1 bar, and all else is at 0 K. With the Fermi level less than 2.67 eV above the valence-band top its energy is below zero, so it would form until it had pushed the Fermi level back.", "The size correction reaches 3.1 eV in the first supercell, so the energy at a charge of +5 and +4 is less sure. By this method, the last electron at a charge of −2 and −3 is bound hardly more deeply, if at all, than one that traps itself in the perfect crystal, which gains perhaps 0.41 eV with its self-interaction avoided. So it may belong or pass to the host, and those charges may not be stable. The charges +4 and −2 are stable by 0.08 eV at most, which is within this method's error, so they may not all be stable. Its structure at a charge of +5, +4 and +3 isn't described here, and may differ by bonds that are broken or made. HSE06 often makes so wide a gap too narrow, by a few tenths of an eV or, in the widest, by over 2 eV, so levels may lie further from one edge or both than is given, and one just inside the true gap may be missed. The edges' error also passes into the formation energies of charged states, and of those with a shallow or localised carrier.", "The chemical potentials rest on energies at 0 K in r²SCAN, by our DFT code, of the elements, the host and any competing phases, each relaxed within its symmetry and searched for lower magnetic states in small cells. Those phases were picked from lists of known and predicted crystals by earlier calculations and learned potentials' estimates, so one may have been missed. Unmeasured cells that seem to be only the host with a little of the guest weren't counted.", "Between the charges +3 and +2 this B's Bader charge changes by only 0.04 e, so the carriers that make that difference probably lie mostly on the host's atoms.", "At a charge of +2 it has moved so far that it is really an interstitial beside a vacancy."], "on HSE06": ["Our DFT code then relaxed the perfect cell and eleven of the defect's structures in HSE06, on the same lattice. The perfect cell's atoms hardly moved. The valence-band top and the gap of 5.65 eV are HSE06's by our DFT code for the crystal's own cell, whose atoms were relaxed likewise, but on a k-mesh and with its symmetry kept. That hardly changed the gap.", "At each structure's end our DFT code searched for a lower electronic state, with the net spin free. The atoms were held in that search, so it can miss a state that is lower only once they have moved. For the states that count it found none more than 0.03 eV lower.", "At a charge of +1 the defect was also relaxed from the structure and spin that it has in DD-RSH-CAM, which gave no clearly lower state that it holds tightly.", "With r²SCAN, VASP also relaxed the states that are stable or nearly so in a larger supercell, of 160 atoms whose images lie 15.0 Å apart, and corrected them likewise. That changed their energies by +0.39 eV at +5, +0.11 eV at +4, +0.07 eV at +3, +0.04 eV at +2, −0.02 eV at +1, −0.03 eV at 0, −0.01 eV at −1, +0.01 eV at −2 and +0.06 eV at −3. HSE06 wasn't run in that cell, and its energies at those charges are given the same changes. A still larger cell might move a level by up to as much again, either way. Any other charge takes the change of the nearest one that was repeated.", "As the Fermi level rises through the gap, the defect's charge goes from +5 to +4, then +3, then +2, then 0, then −1, then −3. (+5/+4) lies 2.51 eV above the valence-band top and 3.14 eV below the conduction-band bottom. (+4/+3) lies 2.94 eV above the valence-band top and 2.72 eV below the conduction-band bottom. (+3/+2) lies 3.55 eV above the valence-band top and 2.10 eV below the conduction-band bottom. (+2/0) lies 4.27 eV above the valence-band top and 1.39 eV below the conduction-band bottom. It takes more than one electron at once (negative U), and there the charge +1 lies 0.18 eV higher. (0/−1) lies 4.40 eV above the valence-band top and 1.25 eV below the conduction-band bottom. (−1/−3) lies 5.37 eV above the valence-band top and 0.28 eV below the conduction-band bottom. It takes more than one electron at once, but there the charge −2 lies 0.03 eV higher, so near that a negative U isn't shown.", "Counting from the valence-band top, the study from r²SCAN's energies, in the same gap, has (+5/+4) at 2.46 eV; (+4/+3) at 2.61 eV; (+3/+2) at 3.49 eV; (+2/0) at 4.13 eV; (0/−1) at 4.42 eV; (−1/−2) at 5.22 eV; (−2/−3) at 5.38 eV.", "At a charge of −3, it has 4 Y at 2.28 to 2.54 Å, where O had 4 Y at 2.25 to 2.33 Å, and lies 0.4 Å off the site. At a charge of −1, it has 1 O at 1.60 Å and 1 Y at 2.41 Å, where O had 4 Y at 2.25 to 2.33 Å (of which 3 Y are now 2.65 to 4.03 Å away), and lies 1.7 Å off the site. At a charge of 0, with one unpaired electron and 36% of the atoms' spin on one B, it has 1 O at 1.48 Å, where O had 4 Y at 2.25 to 2.33 Å (of which 4 Y are now 2.49 to 4.06 Å away), and lies 1.7 Å off the site. At a charge of +2, with one unpaired electron and 61% of the atoms' spin on three Y, it has 2 O at 1.41 Å, where O had 4 Y at 2.25 to 2.33 Å (of which 4 Y are now 2.62 to 4.75 Å away), and lies 2.3 Å off the site. At a charge of +3, it has 2 O at 1.40 Å, where O had 4 Y at 2.25 to 2.33 Å (of which 4 Y are now 2.62 to 4.75 Å away), and lies 2.3 Å off the site.", "The defect's own relaxation in HSE06 gained 0.04 eV at +5, 0.04 eV at +4, 0.02 eV at +3, 0.03 eV at +2, 0.01 eV at +1, 0.00 eV at 0, 0.00 eV at −1, 0.01 eV at −2 and 0.01 eV at −3.", "At a charge of +3 the defect can capture a hole from the valence-band top, which frees 2.94 eV. The atoms then rearrange, by 11.9 amu^½ Å in mass-weighted distance, and give 2.83 eV to phonons, so the emission peaks at 0.11 eV. Of that relaxation, 0.35 eV is the correction for the cell's size, mostly for the ions' polarisation beyond it. The motion and its forces are only those within the cell. An atom moves by 1.5 Å or more, even to the nearest copy of the final structure. Any error in HSE06's gap passes into these energies. So this capture's relaxation probably includes a step from one well to another, which one pair of parabolas doesn't describe, and no phonon energy, Huang–Rhys factor, barrier or width is given. By these energies so much of what the capture frees goes to phonons that it would hardly give light, so its peak is only for information. This hybrid's light, as it's calculated here, wasn't checked against measurement.", "That near the conduction-band bottom, and at so high a charge, (−1/−3) may not lie in the gap at all, given the error of the correction for the cell's size. At a charge of +5 the correction for the cell's size is 3.1 eV. It takes the charge as a point, and hasn't been tested here at so high a charge, so what rests on that state is less sure than usual.", "In the study in r²SCAN, the last electron at a charge of −3 is bound hardly more deeply, if at all, than one that traps itself in the perfect crystal, which gains perhaps 0.41 eV with its self-interaction avoided. So it may belong or pass to the host, and that charge may not be stable. HSE06 often makes so wide a gap too narrow, by a few tenths of an eV or, in the widest, by over 2 eV, so levels may lie further from one edge or both than is given, and one just inside the true gap may be missed.", "At a charge of +2 and +3 it has moved so far that it is really an interstitial beside a vacancy."], "on DD-RSH-CAM": ["Our DFT code then relaxed the perfect cell and ten of the defect's structures in DD-RSH-CAM, on the same lattice. The perfect cell's atoms moved by up to 0.01 Å, which gained 0.03 eV, and the defect's structures were given the same moves beforehand. The valence-band top and the gap of 7.08 eV are DD-RSH-CAM's by our DFT code for the crystal's own cell, whose atoms were relaxed likewise, but on a k-mesh and with its symmetry kept. That hardly changed the gap. DD-RSH-CAM's share of exact exchange falls from 100% at short range to 27% at long range, which is the inverse of the crystal's electronic permittivity, and is half way between at 0.3 Å.", "At each structure's end our DFT code searched for a lower electronic state, with the net spin free. The atoms were held in that search, so it can miss a state that is lower only once they have moved. For the states that count it found none more than 0.03 eV lower.", "With r²SCAN, VASP also relaxed the states that are stable or nearly so in a larger supercell, of 160 atoms whose images lie 15.0 Å apart, and corrected them likewise. That changed their energies by +0.39 eV at +5, +0.11 eV at +4, +0.07 eV at +3, +0.04 eV at +2, −0.02 eV at +1, −0.03 eV at 0, −0.01 eV at −1, +0.01 eV at −2 and +0.06 eV at −3. DD-RSH-CAM wasn't run in that cell, and its energies at those charges are given the same changes. A still larger cell might move a level by up to as much again, either way. Any other charge takes the change of the nearest one that was repeated.", "It takes more than one electron at once, but there the charge +1 lies 0.03 eV higher, so near that a negative U isn't shown. (0/−1) lies 5.54 eV above the valence-band top and 1.54 eV below the conduction-band bottom. (−1/−2) lies 6.45 eV above the valence-band top and 0.63 eV below the conduction-band bottom. (−2/−3) lies 6.47 eV above the valence-band top and 0.61 eV below the conduction-band bottom.", "Counting from the valence-band top, the study from r²SCAN's energies, in HSE06's gap of 5.7 eV, has (+5/+4) at 2.46 eV; (+4/+3) at 2.61 eV; (+3/+2) at 3.49 eV; (+2/0) at 4.13 eV; (0/−1) at 4.42 eV; (−1/−2) at 5.22 eV; (−2/−3) at 5.38 eV. That puts (+5/+4) 3.20 eV, (+4/+3) 3.04 eV, (+3/+2) 2.17 eV, (+2/0) 1.52 eV, (0/−1) 1.23 eV, (−1/−2) 0.44 eV and (−2/−3) 0.28 eV below HSE06's conduction-band bottom.", "At a charge of −2, with one unpaired electron and 45% of the atoms' spin on one B, it has 4 Y at 2.30 to 2.54 Å, where O had 4 Y at 2.26 to 2.32 Å, and lies 0.3 Å off the site. At a charge of −1, it has 1 O at 1.61 Å and 1 Y at 2.43 Å, where O had 4 Y at 2.26 to 2.32 Å (of which 3 Y are now 2.66 to 4.04 Å away), and lies 1.7 Å off the site. At a charge of 0, with one unpaired electron and 36% of the atoms' spin on one B, it has 1 O at 1.49 Å, where O had 4 Y at 2.26 to 2.32 Å (of which 4 Y are now 2.49 to 4.06 Å away), and lies 1.7 Å off the site. At a charge of +2, with one unpaired electron and 50% of the atoms' spin on two Y, it has 2 O at 1.39 Å, where O had 4 Y at 2.26 to 2.32 Å (of which 4 Y are now 2.63 to 4.77 Å away), and lies 2.3 Å off the site.", "The defect's own relaxation in DD-RSH-CAM gained 0.12 eV at +5, 0.13 eV at +4, 0.07 eV at +3, 0.10 eV at +2, 0.08 eV at +1, 0.02 eV at 0, 0.02 eV at −1, 0.02 eV at −2 and 0.03 eV at −3.", "That relaxation includes its change of −0.26 eV from the first supercell to the larger one in r²SCAN, since that cell changed the two charges' energies unequally. Of the first supercell's 1.27 eV, 0.58 eV is the correction for the cell's size, mostly for the ions' polarisation beyond it. The motion and its forces are only those within the cell. By the forces that set off that motion, the phonons' mean energy is 53 meV, and so the Huang–Rhys factor is 19. That makes the band 0.55 eV wide at half its height in the cold, and 0.62 eV at 300 K. The two states' parabolas cross 1.6 eV up, which is the classical barrier to capture without light. Any error in DD-RSH-CAM's gap passes into these energies. Stiff modes rule the phonons' mean energy, so the Huang–Rhys factor is a lower bound. This hybrid's light, as it's calculated here, wasn't checked against measurement.", "At a charge of +5 the correction for the cell's size is 3.1 eV. It takes the charge as a point, and hasn't been tested here at so high a charge, so what rests on that state is less sure than usual.", "The charge −2 is stable by only 0.01 eV, which is within this method's error, so it may not be stable at all. In the study in r²SCAN, the last electron at a charge of −2 and −3 is bound hardly more deeply, if at all, than one that traps itself in the perfect crystal, which gains perhaps 0.41 eV with its self-interaction avoided. So it may belong or pass to the host, and those charges may not be stable. In our tests on oxides of Zn, Cd or main-group metals, DD-RSH-CAM's gap was usually wider than the measured one, in nine of them by 0.7 eV on average. So this gap may be too wide, and levels may lie nearer one edge or both than is given.", "At a charge of +2 it has moved so far that it is really an interstitial beside a vacancy."]}, "run_times": ["HSE06 single point, with a search for lower states, in our DFT code, 2 runs (80 atoms): 388 to 928 s each on 8 vCPUs (AMD EPYC, Intel Xeon).", "HSE06 relaxation, with a search for lower states, in our DFT code (80 atoms): 11 s on one H200.", "HSE06 band edges of the host in our DFT code (40 atoms): 54 s on 16 vCPUs (AMD EPYC).", "HSE06 relaxation of the host's own cell in our DFT code (40 atoms): 318 s on 8 vCPUs (Intel Xeon).", "HSE06 band edges of the host in our DFT code (40 atoms): 151 s on 8 vCPUs (Intel Xeon).", "HSE06 relaxation, with a search for lower states, in our DFT code, 12 runs (80 atoms): 643 to 3,896 s each on 8 vCPUs (AMD EPYC, Intel Xeon).", "DD-RSH-CAM single point, with a search for lower states, in our DFT code, 2 runs (80 atoms): 372 to 528 s each on 8 vCPUs (AMD EPYC).", "DD-RSH-CAM relaxation, with a search for lower states, in our DFT code (80 atoms): 16 s on one H200.", "DD-RSH-CAM band edges of the host in our DFT code (40 atoms): 93 s on 16 vCPUs (AMD EPYC).", "DD-RSH-CAM relaxation of the host's own cell in our DFT code (40 atoms): 278 s on 8 vCPUs (AMD EPYC).", "DD-RSH-CAM band edges of the host in our DFT code (40 atoms): 675 s on 8 vCPUs (Intel Xeon).", "DD-RSH-CAM relaxation, with a search for lower states, in our DFT code, 11 runs (80 atoms): 1,262 to 3,773 s each on 8 vCPUs (AMD EPYC, Intel Xeon).", "HSE06 single point of a reference in our DFT code, 2 runs (2 to 12 atoms): 10 to 20 s each on 8 vCPUs (AMD EPYC).", "r²SCAN single point, with a search for lower states, in our DFT code, 9 runs (80 atoms): 51 to 375 s each on 8 vCPUs (AMD EPYC, Intel Xeon).", "r²SCAN single point of a reference in our DFT code, 2 runs (2 to 12 atoms): 4 to 9 s each on 8 vCPUs (AMD EPYC).", "G₀W₀ of the host in our DFT code (40 atoms): 73 s on 16 vCPUs (Intel Xeon).", "G₀W₀ of a doped supercell in our DFT code, 4 runs (80 atoms): 104 to 282 s each on 16 vCPUs (Intel Xeon)."]}